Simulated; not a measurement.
{"formula": "ScNbSnC", "space_group": "P6_3mc", "property": "Mössbauer parameters", "of": {"nucleus": "119Sn"}, "method": {"name": "r²SCAN", "program": "dft", "known_error": "In our tests its isomer shifts missed 27 measured ones by 0.12 mm/s on average, and its splittings were typically a quarter off, and too large for tin(II)."}, "notes": ["The parameters are for atoms at rest. Velocities are for the γ ray of 23.87 keV. The splitting has the sign of eQVzz, for the excited level's tabulated quadrupole moment Q of −132 mb (Stone, IAEA, INDC(NDS)-0833, 2021).", "The isomer shift is against CaSnO₃ or SnO₂, from the density at the nucleus by a straight line that is fitted to the measured shifts of 27 sites. How well it ranks similar crystals hasn't been tested.", "Spin–orbit coupling is left out, which can move the gradients at and beside Sn. In our tests it moved some heavy elements' by next to nothing, and Bi's in Bi₂Se₃ by over half."], "values": {"sites": {"Sn": {"isomer_shift_mm_per_s": 2.08, "quadrupole_splitting_mm_per_s": 2.56, "Vzz_1e21_V_per_m2": -30.9, "asymmetry": 0, "Vzz_axis": "along c"}}}, "structure": {"cell": {"a": 3.26, "c": 14.464}, "sites": [["Sc", "2b", "1/3", "2/3", 0], ["Nb", "2b", "1/3", "2/3", 0.3326], ["Sn", "2b", "1/3", "2/3", 0.6715], ["C", "2a", 0, 0, 0.4131]], "relaxed_in": "r²SCAN", "starting_structure": "a calculated one from the Open Quantum Materials Database"}, "ground_state": {"method": "r²SCAN", "program": "dft", "energy_above_hull_meV_per_atom": 17, "magnetic_order": "none"}, "notes_on_the_results": {"notes": ["By Löwdin's projections, Sn's valence shell holds 1.44 s and 2.85 p electrons, of which the p orbital along the axis of Vzz holds 1.23 electrons, and the two across it 0.81 each on average. These counts move charge from anions to cations, so they compare only between sites with like neighbours, and to about 0.03 electron. In our tests such counts followed large changes of a gradient, but not always those of about 10%. In a few test crystals an s electron was worth about +3.6 mm/s of shift, and a p electron −0.4."]}, "run_times": {"this_property": ["r²SCAN single point with electric field gradients (8 atoms, 3,750 k-points): 18 s on 16 vCPUs (AMD EPYC).", "r²SCAN single point with electric field gradients (8 atoms, 1,815 k-points): 31 s on 4 vCPUs (AMD EPYC).", "r²SCAN single point (8 atoms, 900 k-points): 25 s on 4 vCPUs (AMD EPYC).", "Together these used 8.5 vCPU-minutes."]}}